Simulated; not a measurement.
{"formula": "Pt8Zn2Sb", "space_group": "C2/m", "property": "electric field gradients and quadrupole couplings", "method": {"name": "r²SCAN", "program": "dft", "known_error": "These runs use's own PAW data, which differ from the ground state's."}, "notes": ["The gradients are for atoms at rest. Vzz is the tensor's principal value of largest size. A coupling is the size of eQVzz/h, for the isotope's tabulated quadrupole moment Q (Stone, IAEA, INDC(NDS)-0833, 2021). A site's number counts its element's sites in the structure's order.", "Spin–orbit coupling is left out, which can move the gradients at and beside Pt and Sb. In our tests it moved some heavy elements' by next to nothing, and Bi's in Bi₂Se₃ by over half."], "caution": "Some of these results are doubtful; see the notes after them.", "structure": {"cell": {"a": 14.131, "b": 4.05, "c": 6.142, "beta": 103.64}, "sites": [["Pt", "4i", 0.0947, 0, 0.4624], ["Pt", "4i", 0.1781, 0, 0.9268], ["Pt", "4i", 0.3434, 0, 0.7737], ["Pt", "4i", 0.457, 0, 0.2679], ["Zn", "4i", 0.2791, 0, 0.3485], ["Sb", "2a", 0, 0, 0]], "relaxed_in": "r²SCAN", "starting_structure": "a calculated one from the Alexandria database"}, "values": {"sites": {"Pt1": {"Vzz_1e21_V_per_m2": 7.89, "asymmetry": 0.55, "Vzz_axis": "at 77° to its shortest bond (to Pt)"}, "Pt2": {"Vzz_1e21_V_per_m2": 5.76, "asymmetry": 0.28, "Vzz_axis": "towards a neighbouring Pt"}, "Pt3": {"Vzz_1e21_V_per_m2": 11.0, "asymmetry": 0.91, "Vzz_axis": "at 43° to its shortest bond (to Zn)"}, "Pt4": {"Vzz_1e21_V_per_m2": 10.2, "asymmetry": 0.74, "Vzz_axis": "at 40° to its shortest bond (to Zn)"}, "Zn": {"Vzz_1e21_V_per_m2": -2.98, "asymmetry": 0.33, "isotope": "67Zn", "quadrupole_coupling_size_MHz": 8.79, "highest_NQR_line_MHz": 2.58}, "Sb": {"Vzz_1e21_V_per_m2": -13.3, "asymmetry": 0.4, "isotope": "121Sb", "quadrupole_coupling_size_MHz": 174, "highest_NQR_line_MHz": 50.7}}}, "ground_state": {"method": "r²SCAN", "program": "dft", "energy_above_hull_meV_per_atom": 97, "magnetic_order": "none"}, "notes_on_the_results": {"notes": ["By Löwdin's projections in the DFT code, Pt1's d orbitals hold 9.13 electrons, and dxy + dx²−y² − (dxz + dyz)/2 − dz² is −0.01, with z along the axis of Vzz; Pt3's d orbitals hold 9.19 electrons, and dxy + dx²−y² − (dxz + dyz)/2 − dz² is −0.09, with z along the axis of Vzz; Pt4's d orbitals hold 9.12 electrons, and dxy + dx²−y² − (dxz + dyz)/2 − dz² is +0.01, with z along the axis of Vzz. These counts move charge from anions to cations, so they compare only between sites with like neighbours, and to about 0.03 electron. A positive imbalance makes Vzz more positive, but uneven p orbitals, which aren't counted, often outweigh it.", "The gradient at Pt1, Pt2, Pt3 and Pt4 is what is left of large parts that cancel.", "At Zn and Sb, a coarser mesh of k-points may change the gradient by up to a quarter, or by 0.04 × 10²¹ V/m² where it is small.", "We haven't compared a gradient at Pt1, Pt2, Pt3 and Pt4 with measurement, so the known error doesn't cover it.", "Where the asymmetry is near 1, Vzz's sign and axis say little."]}, "run_times": {"this_property": ["r²SCAN single point with electric field gradients (11 atoms, 1,280 k-points): 2.6 min on 16 vCPUs (Intel Xeon).", "r²SCAN single point with electric field gradients on a coarser k-mesh as a check (11 atoms, 576 k-points): 56 s on 4 vCPUs (Intel Xeon).", "r²SCAN single point (11 atoms, 576 k-points): 28 s on 16 vCPUs (Intel Xeon).", "Together these used 53 vCPU-minutes."]}}